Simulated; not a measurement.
{"property": "binding of a point defect to a dislocation", "host": "GaP", "host_structure": "zinc-blende", "dislocation": "perfect screw dislocation", "burgers_vector": "1/2⟨110⟩, 3.86 Å long", "line": "⟨110⟩", "form": "glide set, reconstructed with a double period, which in r²SCAN lies 0.04 eV/Å above the lowest form found", "defect": "interstitial H", "series": ["Interstitials at the perfect screw dislocation (glide set) in GaP, by defect", "Interstitial H at the dislocations of GaP, by dislocation"], "definition": "The defect's energy in the perfect crystal less that at its best place found at the core, each over the same cell without it, so that a positive value means attraction. The defect is defined by the atoms added and removed, and may take any shape. The main value has the Fermi level at the middle of each method's own gap, and on each side the charge that HSE06 makes stable there, among those found. The cores' own bands keep their filling.", "cell": "A periodic cell of 576 atoms, 15.4 Å long along the line, has two straight dislocations of opposite sign. Each lies 19 Å from the nearest other, and the cell was strained to cancel its mean stress, except along the line. They were begun undissociated, and the cell is too small for widely split partials. One dislocation takes the defect.", "method": "Plane-wave PAW DFT in our DFT code, at 0 K, with no vibrations or spin–orbit coupling. Every run has a cutoff of 330 eV (the middle of its fade, and below the program's default for many elements) and Gaussian smearing of 0.01 eV. r²SCAN relaxed the structures, at its own lattice. The values in HSE06 and a dielectric-dependent r²SCAN hybrid (10.7% exact exchange, which is 1/ε∞ in r²SCAN) are single points on those. Each supercell's energy follows our DFT code's search for lower electronic states, magnetic ones included. The reference is a perfect supercell of 576 atoms with the same length along the line. Forces are under 0.02 eV/Å, at the k-point (¼, ¼, ¼). Charged cells have Kumagai and Oba's correction, with r²SCAN's static permittivity (a mean of 11.4), and the two cells are aligned by the potential at the atoms farthest from the cores. A charge counts only where our own test finds its carriers bound to the defect, and not spread through the cell or along a core. A carrier that only a hybrid's own relaxation would trap is missed.", "search": "At the core the learned potential PET-MAD made 96 relaxations, from unlike hollows and other places and from random leaps. At each charge of the main search another learned potential relaxed 76 starts. DFT relaxed 22 structures: the lowest of those, and at other charges its own lowest and some with a bond opened. The perfect crystal was searched likewise, with 10 in DFT.", "known_errors": "This kind of calculation missed its small check against measurements. In Si, r²SCAN binds neutral O 44% and neutral B 90% more strongly than measured, and neutral Au 53% more weakly, though measurements average over sites. A weaker check of sites, mostly against images of nitride alloys, passed with 9 of 10: in eight cases in GaN, AlN and diamond (four from one experiment) r²SCAN puts the solute on the observed side of the core, as its size alone would, and in GaN it picks the dislocation that gathers more Al, but not the one that gathers more Mg. Binding energies in other hosts, and the charge levels, are unchecked. In 15 repeats, a cell with 1.8 times the atoms changed r²SCAN's binding by 0.025 eV (3%) on average, and by up to 0.08 eV (20%) for a charged dopant in GaAs. In 5, a longer line changed it by 0.016 eV (1%) on average. In 29 random cases, two searches from different seeds, one twice as wide and neither with exchanges of atoms, gave main values within 0.05 eV in 25. For a vacancy and an interstitial in SiC they differed by 0.6 and 0.7 eV (19 and 66%). In 6 cases the energy at some charge differed by over 0.1 eV, so the other charges and the levels are less sure. On 67 bindings in 14 semiconductors, r²SCAN in VASP differed by 0.024 eV (2%) on average, and at most by 0.18 eV (43%), for Cu in InP. That leaves out five in which VASP ended in another spin state, and those in which it gave no value. In 58 tests of r²SCAN, PBEsol and RPBE on small cells, these settings gave forces within 0.5% of those at 600 eV with the default cores.", "charge": {"at_the_core": 1, "in_the_perfect_crystal": 1}, "binding_energy_eV": {"r²SCAN": 1.46, "HSE06": 1.48, "dielectric-dependent r²SCAN hybrid": 1.51}, "agreement": "All find attraction. They span 0.05 eV, or 3% of their mean size.", "by_charge": {"+3": {"r²SCAN at the core": "1 P at 1.43 Å, 0.0 μB, but not stable while the clean core is neutral, so the core itself may hold these carriers", "r²SCAN in the perfect crystal": "not calculated"}, "+2": {"r²SCAN at the core": "1 P at 1.42 Å, 1.0 μB, but not stable while the clean core is neutral, so the core itself may hold these carriers", "r²SCAN in the perfect crystal": "not calculated"}, "+1": {"r²SCAN at the core": "2 Ga at 1.79 Å, 0.0 μB", "r²SCAN in the perfect crystal": "1 P at 1.42 Å, 0.0 μB", "binding_eV": {"r²SCAN": 1.46, "HSE06": 1.48}}, "0": {"r²SCAN at the core": "2 Ga at 1.71–1.79 Å, 1.0 μB", "r²SCAN in the perfect crystal": "1 P at 1.50 Å, 1.0 μB", "binding_eV": {"r²SCAN": 1.7}}, "−1": {"r²SCAN at the core": "1 P at 1.44 Å, 0.0 μB", "r²SCAN in the perfect crystal": "1 Ga at 1.72 Å, 0.0 μB", "binding_eV": {"r²SCAN": 1.76, "HSE06": 1.71}}, "−2": {"r²SCAN at the core": "changes the other dislocation's bonds, probably by passing carriers to it", "r²SCAN in the perfect crystal": "not calculated"}, "−3": {"r²SCAN at the core": "changes the other dislocation's bonds, probably by passing carriers to it", "r²SCAN in the perfect crystal": "not calculated"}}, "charge_levels": {"about": "Transitions between the charges that count, in eV above the perfect crystal's valence edge, so with no shallow, hydrogen-like ones. HSE06 has only the charges that r²SCAN makes stable, or nearly so, in or near its gap, at the core or in the crystal. The core's are given only within the window in which the clean core stays neutral, as judged by the clean array's bands and by opening a bond to trap two carriers. Here it's narrowed by a deeper trap, which separate runs found by relaxing a guest's charged form without the guest.", "r²SCAN": {"crystal's_gap": 1.85, "in_the_perfect_crystal": {"+1/−1": 1.03}, "window": [0.16, 1.29], "at_the_core": {"+1/−1": 0.88}, "binding_eV_with_the_Fermi_level_at_the_window's_ends": [1.46, 1.76]}, "HSE06": {"crystal's_gap": 2.23, "in_the_perfect_crystal": {"+1/−1": 1.3}, "window": [0.4, 1.68], "at_the_core": {"+1/−1": 1.19}, "binding_eV_with_the_Fermi_level_at_the_window's_ends": [1.48, 1.71]}}, "by_place": {"about": "r²SCAN's binding at each unlike place that it relaxed, with the charge +1 there and in the perfect crystal.", "columns": ["x from the core's middle (Å)", "y", "the clean site's volume (% over the crystal's)", "nearest atoms", "binding (eV)"], "rows": [[-0.7, 0.5, 3.1, "2 Ga at 1.79 Å", 1.46], [0.5, 0.1, 2.7, "1 P at 1.42 Å", 1.16], [-1.9, -3.0, 1.8, "1 P at 1.42 Å", 0.76], [2.2, 2.7, 2.9, "1 P at 1.42 Å", 0.75], [-1.1, 1.8, 2.8, "1 P at 1.42 Å", 0.69], [0.3, -0.6, 4.6, "1 P at 1.42 Å", 0.37]]}, "structures_in_r²SCAN": {"about": "Of the main states. Atoms are given in Å from the guest, with z along the line, and at the core y normal to {111}. The crystal's nearest neighbours are 2.36 Å apart. An interstitial's clean site is the six nearest atoms of the clean cell. A Löwdin charge depends on its basis, and suits only a comparison of the two places.", "clean_core": {"period_ang": 7.71, "in_7.71_ang_of_line": {"rings_of_3_4_5_or_7_atoms": {"5": 4, "7": 8}, "atoms_without_their_four_usual_neighbours": {"Ga bonded to 1 Ga and 3 P": 2, "P bonded to 3 Ga and 1 P": 2}}, "shortest_and_longest_bonds_ang": {"Ga–P": [2.3, 2.52], "P–P": [2.3, 2.3], "Ga–Ga": [2.62, 2.62]}, "least_and_greatest_bond_angle_deg": [91, 127]}, "at_the_core": {"ang_from_the_core's_middle": 0.8, "clean_site's_Voronoi_volume_percent_over_the_crystal's": 3.1, "electron's_potential_energy_at_the_clean_site_over_the_far_atoms'_eV": -0.04, "nearest_atoms": "2 Ga at 1.79 Å", "host_atoms_that_moved_over_0.3_bonds": 0, "Lowdin_charge_e": -0.11, "moment_added_to_the_cell_muB": 0.0, "charge_correction_eV": 0.07, "atoms": ["H 0.00 0.00 0.00", "Ga -0.48 0.28 -1.70", "Ga -0.43 0.34 1.70", "P -0.27 2.63 1.59", "P -2.56 -0.68 -1.60", "P 1.24 -0.87 2.78", "P 1.23 -0.89 -2.78", "P -0.28 2.54 -2.23", "P -2.48 -0.65 2.23", "Ga -3.66 0.16 0.28", "Ga -1.44 3.37 -0.29", "Ga 3.28 0.04 -1.72", "Ga 1.09 -3.12 1.71", "Ga 2.00 3.21 1.08", "Ga -2.31 -3.02 -1.07", "P 3.13 2.34 -0.99", "P -1.12 -3.78 1.00", "Ga 3.36 0.08 2.37", "Ga 1.09 -3.21 -2.37"]}, "in_the_perfect_crystal": {"nearest_atoms": "1 P at 1.42 Å", "host_atoms_that_moved_over_0.3_bonds": 0, "Lowdin_charge_e": -0.02, "moment_added_to_the_cell_muB": 0.0, "charge_correction_eV": 0.07, "atoms": ["H 0.00 0.00 0.00", "P 0.01 1.42 0.00", "Ga 0.02 -1.88 0.00", "Ga -1.14 1.93 -2.01", "Ga -1.14 1.93 2.01", "Ga 2.33 1.92 0.00", "P -2.27 -2.14 0.00", "P 1.16 -2.14 -1.98", "P 1.16 -2.14 1.98", "P -3.33 1.06 -1.93", "P -3.33 1.06 1.93", "P 0.02 1.06 -3.86", "P 0.02 1.06 3.86", "P 3.36 1.06 -1.93", "P 3.36 1.06 1.93", "Ga -3.33 -1.30 -1.96", "Ga -3.33 -1.30 1.96", "Ga -0.01 -1.30 -3.87", "Ga -0.01 -1.30 3.87", "Ga 3.38 -1.30 -1.91", "Ga 3.38 -1.30 1.92"]}}, "run_times": ["r²SCAN relaxation of the host alone in the dipole's cell, with a search for lower electronic states, in our DFT code (576 atoms): 46 s on one H200.", "a search of a defect's sites and shapes, with the learned potential PET-MAD, 2 runs (576 atoms): 508 to 1,140 s each on 16 vCPUs (AMD EPYC).", "r²SCAN relaxation of the defect in the dipole's cell, with a search for lower electronic states, in our DFT code, 22 runs (577 atoms): 47 to 136 s each on one H100.", "relaxations with a learned potential, and not DFT, 12 runs (577 atoms): 12 to 38 s each on one shared H100.", "r²SCAN relaxation of the host after the guest has left, in the dipole's cell, with a search for lower electronic states, in our DFT code, 4 runs (576 atoms): 47 to 65 s each on one H100.", "HSE06 single point of the defect in the dipole's cell, with a search for lower electronic states, in our DFT code, 2 runs (577 atoms): 89 to 94 s each on one H100.", "HSE06 single point of the host alone in the dipole's cell, with a search for lower electronic states, in our DFT code (576 atoms): 79 s on one H200.", "r²SCAN relaxation of carriers that the clean core traps, in the dipole's cell, with a search for lower electronic states, in our DFT code, 4 runs (576 atoms): 43 to 82 s each on one H200.", "HSE06 single point of carriers that the clean core traps, in the dipole's cell, with a search for lower electronic states, in our DFT code (576 atoms): 101 s on one H100.", "HSE06 single point of carriers that the clean core traps, in the dipole's cell, with a search for lower electronic states, in our DFT code, 2 runs (576 atoms): 78 to 92 s each on one H200.", "dielectric-dependent r²SCAN hybrid single point of the defect in the dipole's cell, with a search for lower electronic states, in our DFT code (577 atoms): 120 s on one H100.", "dielectric-dependent r²SCAN hybrid single point of the host alone in the dipole's cell, with a search for lower electronic states, in our DFT code (576 atoms): 114 s on one H200.", "r²SCAN relaxation of the host alone in the perfect supercell, with a search for lower electronic states, in our DFT code (576 atoms): 35 s on one H200.", "r²SCAN relaxation of the defect in the perfect supercell, with a search for lower electronic states, in our DFT code, 10 runs (577 atoms): 42 to 92 s each on one H100.", "HSE06 single point of the defect in the perfect supercell, with a search for lower electronic states, in our DFT code, 2 runs (577 atoms): 89 to 92 s each on one H100.", "HSE06 single point of the host alone in the perfect supercell, with a search for lower electronic states, in our DFT code (576 atoms): 79 s on one H200.", "dielectric-dependent r²SCAN hybrid single point of the defect in the perfect supercell, with a search for lower electronic states, in our DFT code (577 atoms): 123 s on one H100.", "dielectric-dependent r²SCAN hybrid single point of the host alone in the perfect supercell, with a search for lower electronic states, in our DFT code (576 atoms): 112 s on one H200."]}